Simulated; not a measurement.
{"title": "On Rh(111) with an adatom, one Rh atom takes 1 hfac", "sort": "ligands on a metal's adatom", "process": "A model of a step in thermal atomic layer etching. Materials and reagents are varied systematically, so this pair needn't be a known or workable etch.", "surface": "Rh(111) with an adatom. The reacting atom is the added Rh. It starts with 3 Rh as neighbours.", "notation": "Each energy is that of its equation's right side less the left, so it's negative where energy is released. What isn't in square brackets is a gas. hfac is hexafluoroacetylacetonate.", "series": [{"series": "On metals with an adatom, a metal atom takes 1 hfac", "what_changes": "the surface", "here": "Rh(111) with an adatom"}, {"series": "On a face-centred cubic metal's (111) face with an adatom, a metal atom takes 1 hfac", "what_changes": "the metal", "here": "Rh"}, {"series": "On Rh(111) with an adatom, one Rh atom takes 1 of an anionic ligand", "what_changes": "the ligand", "here": "hfac"}, {"series": "On Rh(111) with an adatom, one Rh atom takes one hfac after another", "what_changes": "their number", "here": 1}], "method": {"slab": "The slab was cut from the crystal at r²SCAN+rVV10's lattice, with 3 atomic layers, of which the lowest is held at the bulk's places. One further atom sits where the crystal would go on. For this record DFT relaxed all but the 25 held atoms of the slab's 76 (Rh₇₆), in a periodic cell of 13.39 by 13.39 Å at 60° (1.55 nm²) that is 25 Å high.", "dft": "Plane-wave PAW DFT in our DFT code, with a cutoff of 570 eV (around which the plane waves fade out), a 3×3 mesh of k-points centred on Γ, Gaussian smearing of 0.1 eV and a dipole correction. Each gas is one molecule in a box, at the same cutoff. Structures were converged on r²SCAN+rVV10's own forces, to 0.03 eV/Å unless a doubt says otherwise, by our optimiser, in which a learned potential only chooses the next point. Each energy is then a single point with a search for lower electronic states, magnetic ones included. The values in rev-vdW-DF2 and RPBE are such single points on r²SCAN+rVV10's structures, and not those methods' own minima or saddles. RPBE has no dispersion term, so can put a state that dispersion binds, as it does a large adsorbed molecule, far too high.", "search": "Each changed surface was searched with the potential PET-MAD-S 1.6, learned from r²SCAN without spin, with D3(BJ) added, in 144 to 192 relaxations from random starts, short hot dynamics and ligands placed anew. The lowest forms were then annealed and ranked again by a second learned potential, for further starts. Only forms in which every ligand is whole and bonded to the reacting atom, and no other metal atom has moved by over 1.6 Å, were counted. Each ligand also had to be no more than 0.3 Å further from the adatom than from the terrace. Molecules' shapes and spins were searched with the learned potential OrbMol-v2. DFT relaxed the lowest one or few of each, and its own lowest is given. A lower form may exist.", "crystal": "The bulk crystal is Rh in the space group Fm-3m, relaxed in r²SCAN+rVV10, with a 21×21×21 mesh of k-points."}, "known_errors": ["This sort of step hasn't been checked against measurements on surfaces.", "A search with twice the effort and another seed led DFT to a form of one of the changed surfaces over 0.1 eV lower in 11 of 46 repeated cases (by up to 1.33 eV). Those repeats were made without any deeper search. On halides, slabs with 1.5 to 2.1 times the atoms changed 12 cases' energies by 0.076 eV on average (2.1% of their mean size), and by at most 0.22. VASP, on the same structures and where it found the same total moments, changed 26 cases' energies by 0.035 eV on average (1.3% of their mean size), and by at most 0.18. A finer k-mesh changed 24 cases' energies by 0.007 eV on average (0.2% of their mean size), and by at most 0.08.", "Molecules and crystals passed our check of the changes between like cases, against measured or tabulated enthalpies, which include the vibrations that these energies lack. r²SCAN+rVV10's mean errors, with their shares of the enthalpies' mean size, were 0.17 eV (5%) for 19 sublimations of halides, 0.10 eV (9%) for 13 gaseous dimers and adducts, 0.31 eV (33%) for 9 gas reactions that each exchange two to four F for Cl (half of it from InF₃ alone) and 0.33 eV (35%) for 4 reactions that form gaseous acetylacetonates. In the first two groups its values mostly lie above the enthalpies. On r²SCAN+rVV10's structures the four shares were 4, 8, 50 and 52% in HSE06-D3(BJ); 11, 10, 39 and 46% in rev-vdW-DF2; 43, 42, 41 and 53% in RPBE; 4, 5, 35 and 24% in ωB97M-V.", "Energies are electronic ones, extrapolated to no smearing, with no zero-point, thermal or entropy terms and no spin–orbit coupling. They hold for this slab and coverage, and the slab's size wasn't varied for this case.", "These are differences between minima. No barrier was calculated, nor any decomposition of the ligands, and each gas is the one written molecule, though some would condense or form larger ones."], "doubts": ["Some of these results are doubtful; see the notes after them."], "values": [{"quantity": "energy to take up the last ligand from its acid", "definition": "[the starting surface] + Hhfac → [the surface with 1 hfac on its Rh atom] + 0.5 H₂", "eV": {"r²SCAN+rVV10": -2.08, "rev-vdW-DF2": -1.48, "RPBE": 0.68}, "agreement": "The 2 methods with dispersion agree on the sign, and span 0.60 eV, or 29% of r²SCAN+rVV10's value. RPBE, without dispersion, has the opposite sign to r²SCAN+rVV10."}, {"quantity": "energy for the atom to leave with its ligands", "definition": "[the surface with 1 hfac on its Rh atom] → [the surface without its Rh atom] + Rh(hfac)", "eV": {"r²SCAN+rVV10": 4.49, "rev-vdW-DF2": 3.71, "RPBE": 1.3}, "agreement": "The 2 methods with dispersion agree on the sign, and span 0.78 eV, or 17% of r²SCAN+rVV10's value. RPBE, without dispersion, has the same sign as r²SCAN+rVV10."}, {"quantity": "energy of the whole removal from this site", "definition": "[the starting surface] + Hhfac → [the surface without its Rh atom] + Rh(hfac) + 0.5 H₂", "eV": {"r²SCAN+rVV10": 2.42, "rev-vdW-DF2": 2.23, "RPBE": 1.97}, "agreement": "The 2 methods with dispersion agree on the sign, and span 0.19 eV, or 8% of r²SCAN+rVV10's value. RPBE, without dispersion, has the same sign as r²SCAN+rVV10."}, {"quantity": "energy of the whole removal from the bulk crystal", "definition": "[one Rh atom's share of the bulk crystal] + Hhfac → Rh(hfac) + 0.5 H₂", "eV": {"r²SCAN+rVV10": 4.0, "rev-vdW-DF2": 3.85, "RPBE": 3.27}, "agreement": "The 2 methods with dispersion agree on the sign, and span 0.15 eV, or 4% of r²SCAN+rVV10's value. RPBE, without dispersion, has the same sign as r²SCAN+rVV10."}], "notes": ["For Rh(hfac), a form whose total moment is 2 μB larger lies only 0.07 eV higher in r²SCAN+rVV10. The other methods didn't calculate it.", "In rev-vdW-DF2 the atoms' moments differ much from r²SCAN+rVV10's in the starting surface and the surface with 1 hfac on its Rh atom.", "In RPBE the atoms' moments differ much from r²SCAN+rVV10's in the starting surface and the surface with 1 hfac on its Rh atom."], "states": {"about": "All of these are r²SCAN+rVV10's, unless a key names another method. An atom's number is its place in the cell, and a bonded neighbour is any atom within about 1.3 times the sum of the covalent radii. Atoms' moments are Hirshfeld's. Where a molecule has no bound empty level, its LUMO is a state of its box. A d band's centre is taken from 10 eV below the Fermi level to 5 eV above. The dipole is the whole cell's, and is positive where its positive end is on top. Numbers differ from state to state. Positions are those of the reacting atom, its ligands and their bonded neighbours, or of the atoms around a vacancy, with the vacuum along +z.", "each": [{"state": "the starting surface", "formula": "Rh₇₆", "bonded_neighbours_Å": {"Rh76": "Rh63 2.48, Rh64 2.48, Rh68 2.48"}, "bonds_that_tie_it_to_the_surface_Å": {"Rh76": [2.48, 2.48, 2.48]}, "bader_charges_e": {"Rh76": 0.04}, "moments_muB": {"cell": 1.03, "Rh76": 1.15}, "work_function_eV": 4.85, "d_band_centres_from_the_fermi_level_eV": {"Rh76": -1.54}, "cell's_moment_by_method_muB": {"r²SCAN+rVV10": 1.0, "rev-vdW-DF2": 0.0, "RPBE": 0.5}, "dipole_e_Å": 0.24, "positions_Å": "Rh63 8.00 4.62 10.31; Rh64 10.75 4.62 10.31; Rh68 9.38 7.00 10.31; Rh76 9.37 5.41 12.22"}, {"state": "the surface with 1 hfac on its Rh atom", "formula": "Rh₇₆C₅HO₂F₆", "other_starts_relaxed_by_dft_lie_higher_by_eV": [0.0, 0.02, 0.04, 0.05, 0.12], "bonded_neighbours_Å": {"Rh76": "O89 1.98, Rh64 2.38, Rh68 2.44, Rh69 2.73, Rh63 3.15"}, "bonds_that_tie_it_to_the_surface_Å": {"Rh76": [2.38, 2.44, 2.73, 3.15]}, "ligands'_bonds_to_metal_atoms_Å": ["hfac: O77–Rh69 2.17, O77–Rh74 2.33, C78–Rh70 2.06, C83–Rh65 2.22, C84–Rh65 2.28, O89–Rh76 1.98"], "rise_from_its_starting_place_Å": -0.06, "bader_charges_e": {"Rh76": 0.37, "O77": -1.02, "O89": -1.1, "sum over the ligands": -1.18}, "moments_muB": {"cell": -0.4, "Rh76": 1.03, "O77": 0.02, "O89": 0.07}, "work_function_eV": 5.3, "d_band_centres_from_the_fermi_level_eV": {"Rh76": -1.77}, "cell's_moment_by_method_muB": {"r²SCAN+rVV10": 0.4, "rev-vdW-DF2": 0.0, "RPBE": 0.4}, "dipole_e_Å": -0.14, "positions_Å": "Rh63 8.05 4.65 10.30; Rh64 10.70 4.52 10.22; Rh65 13.39 4.66 10.51; Rh68 9.27 7.02 10.29; Rh69 12.00 6.99 10.36; Rh70 14.78 6.97 10.28; Rh74 13.36 9.27 10.32; Rh76 10.30 5.85 12.16; O77 13.04 7.78 12.09; C78 14.18 7.06 12.25; C79 15.14 7.73 13.22; F80 15.36 9.03 12.92; F81 14.65 7.71 14.47; F82 16.34 7.12 13.26; C83 14.15 5.59 12.39; C84 13.01 4.80 12.76; C85 13.27 3.43 13.38; F86 12.30 2.54 13.06; F87 14.45 2.88 13.03; F88 13.27 3.52 14.72; O89 11.88 5.30 13.20; H90 15.11 5.16 12.64"}, {"state": "Hhfac", "formula": "C₅H₂O₂F₆", "bonded_neighbours_Å": {"H1": "O14 1.01"}, "bader_charges_e": {"H1": 0.65, "O14": -1.16}}, {"state": "H₂", "formula": "H₂", "bonded_neighbours_Å": {"H1": "H2 0.74"}, "bader_charges_e": {"H1": 0.0, "H2": 0.0}}, {"state": "the surface without its Rh atom", "formula": "Rh₇₅", "work_function_eV": 5.12, "dipole_e_Å": 0.0}, {"state": "Rh(hfac)", "formula": "RhC₅HO₂F₆", "other_starts_relaxed_by_dft_lie_higher_by_eV": [0.07, 0.11], "bonded_neighbours_Å": {"Rh1": "O14 1.89, O2 1.89"}, "bader_charges_e": {"Rh1": 0.65, "O2": -1.06, "O14": -1.06}, "homo_lumo_gap_eV": {"r²SCAN+rVV10": 1.47}, "positions_Å": "Rh1 6.82 10.66 11.43; O2 7.55 8.94 11.12; C3 8.00 8.64 9.96; C4 8.55 7.22 9.91; F5 9.58 7.08 10.77; F6 8.99 6.90 8.69; F7 7.61 6.34 10.26; C8 8.03 9.45 8.83; C9 7.56 10.75 8.77; C10 7.64 11.54 7.47; F11 8.22 10.84 6.49; F12 6.41 11.88 7.05; F13 8.34 12.67 7.64; O14 7.03 11.44 9.72; H15 8.45 9.03 7.93"}]}, "notes_on_the_results": {"doubts": ["r²SCAN makes this metal's bare face weakly magnetic, where RPBE doesn't, so its energies can include a change of that magnetism.", "The single point of Rh(hfac) has a force of 0.11 eV/Å, where the run that made its structure had 0.01."]}, "run_times": ["r²SCAN+rVV10 relaxation in our DFT code, with the learned potential PET-MAD choosing the steps, 7 runs (76 to 90 atoms): 2,524 to 9,095 s each on 32 vCPUs (AMD EPYC, Intel Xeon).", "r²SCAN+rVV10 single point in our DFT code, with a search for lower electronic states, 7 runs (76 to 90 atoms): 1,692 to 4,144 s each on 32 vCPUs (AMD EPYC, Intel Xeon).", "rev-vdW-DF2 single point in our DFT code, with a search for lower electronic states, 2 runs (76 to 90 atoms): 416 to 928 s each on 32 vCPUs (AMD EPYC, Intel Xeon).", "RPBE single point in our DFT code, with a search for lower electronic states, 2 runs (76 to 90 atoms): 619 to 1,248 s each on 32 vCPUs (Intel Xeon).", "search for low forms with the learned potential PET-MAD and D3(BJ), 2 runs (75 to 90 atoms): 1,383 to 1,653 s each on 16 vCPUs (AMD EPYC).", "anneals by molecular dynamics, and relaxations with a learned potential, and not DFT, 2 runs (75 to 90 atoms): 72 to 83 s each on one shared H100.", "search for a molecule's low forms with the learned potential OrbMol-v2, 3 runs (2 to 15 atoms): 16 to 259 s each on 8 vCPUs (AMD EPYC).", "r²SCAN+rVV10 relaxation of a molecule in our DFT code, with the learned potential OrbMol-v2 choosing the steps, 5 runs (2 to 15 atoms): 10 to 549 s each on 16 vCPUs (AMD EPYC).", "r²SCAN+rVV10 single point of a molecule in our DFT code, with a search for lower electronic states, 4 runs (15 atoms): 29 to 338 s each on 16 vCPUs (AMD EPYC).", "rev-vdW-DF2 single point of a molecule in our DFT code, with a search for lower electronic states, 2 runs (15 atoms): 20 to 82 s each on 16 vCPUs (AMD EPYC).", "RPBE single point of a molecule in our DFT code, with a search for lower electronic states, 2 runs (15 atoms): 13 to 43 s each on 16 vCPUs (AMD EPYC).", "r²SCAN+rVV10 single point of a molecule in our DFT code, with a search for lower electronic states (2 atoms): 37 s on 8 vCPUs (AMD EPYC).", "rev-vdW-DF2 single point of a molecule in our DFT code, with a search for lower electronic states (2 atoms): 16 s on 8 vCPUs (AMD EPYC).", "RPBE single point of a molecule in our DFT code, with a search for lower electronic states (2 atoms): 8 s on 8 vCPUs (AMD EPYC).", "r²SCAN+rVV10 relaxation in our DFT code, with the learned potential PET-MAD choosing the steps (75 atoms): 273 s on 16 vCPUs (AMD EPYC).", "r²SCAN+rVV10 single point in our DFT code, with a search for lower electronic states (75 atoms): 2,600 s on 16 vCPUs (AMD EPYC).", "rev-vdW-DF2 single point in our DFT code, with a search for lower electronic states (75 atoms): 638 s on 16 vCPUs (AMD EPYC).", "RPBE single point in our DFT code, with a search for lower electronic states (75 atoms): 964 s on 16 vCPUs (Intel Xeon).", "r²SCAN+rVV10 single point of the bulk crystal in our DFT code, with a search for lower electronic states (1 atoms): 11 s on 16 vCPUs (Intel Xeon).", "rev-vdW-DF2 single point of the bulk crystal in our DFT code, with a search for lower electronic states (1 atoms): 6 s on 16 vCPUs (AMD EPYC).", "RPBE single point of the bulk crystal in our DFT code, with a search for lower electronic states (1 atoms): 6 s on 16 vCPUs (AMD EPYC)."]}